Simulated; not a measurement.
{"material": "Nb₆C₅ on AlGaN₂(000-1)", "family": "contacts to nitride semiconductors", "design": {"semiconductor": "AlGaN2", "face": "(000-1)", "contact": "Nb6C5"}, "name": "Nb₆C₅ on AlGaN₂(000-1)", "semiconductor": "AlGaN2", "semiconductor_face": "(000-1)", "contact": "Nb6C5", "contact_structure": "relaxed from COD 1536531", "contact_space_group": "C2/m", "spin": "none, so any magnetic order is left out", "terminating_element": null, "segregated_element": null, "method": "Periodic cells of alternating semiconductor and contact, each with two interfaces and its own orientation of the contact, which takes the strain. The learned potential PET-MAD chose each cell's endings and arrangement. Our DFT code then relaxed all but the semiconductor's middle in r²SCAN (with that build's own PAW datasets, at 510 eV). That build's own runs of the bulk crystals set its energies and levels against tables of the crystals' lattices, energies of formation and HSE06 band edges. Those tables and the comparison with measurements were made beforehand, with older builds of our DFT code. A barrier joins r²SCAN's Fermi level to the bulk's HSE06 band edges through the electrostatic potential in that middle, with spin–orbit coupling in the valence edge. It is the named face's, and the interface energy is the mean of that face's and the opposite one's. The interface energy is against the bulk semiconductor and the strained contact, whose strain energy is the learned potential's, at the chemical potentials given, which are in the middle of any range that is left free, and against the pure element for any added atoms. That with no reservoir has each cell at the potentials that favour it least, of those that the two crystals allow with the difference between the two mixed elements held as given. A relaxation has settled once its forces are under 0.12 eV/Å and the next step promises under 0.03 eV, or once they are under 0.35 eV/Å and two steps have gained under 0.03 eV.", "check_against_measurements": {"summary": "This method failed its comparison with measurements on such contacts. Against published electron barriers of 13 contacts on GaN and AlN, it was 1.16 eV off (root mean square), though studies of n-type and p-type layers differ by more than that among themselves. Within one study, the difference between two contacts was 1.00 eV off, which is worse than the 0.42 eV of predicting none. AlGaN₂, BN, most compounds and interface energies are unchecked. That comparison came before the search was made to favour stoichiometric faces, and a rerun of most of its cases was still worse than predicting none. The calculated gaps of GaN and AlN are 3.15 and 5.61 eV, against a measured 3.43 (Liu et al., MRS Proceedings) and 6.02 (Physical Review B 82, 075208, 2010). So these values are this method's, and aren't known to be a real contact's.", "properties": {}}, "notes": ["across this face the ordered alloy is a stack of pure planes, and each face is tried with only three of its four endings, so which parent compound's layer the contact meets, and a surplus of up to a plane, needn't be a preference", "on this polar face the barrier is rough, as the potential's slope in the semiconductor's middle is followed in a straight line to the face", "every interface is clean and at 0 K; the search lets the outer 3 to 4 Å of each crystal mix, which for a reactive metal can take up most or all of the contact, as that may be only 11 Å thick", "the search is short and can miss the lowest arrangement, and the barriers have no image lowering or band bending", "the k-mesh is shifted to leave out the zone's centre, so states at a band's very edge aren't sampled; a negative barrier means that the Fermi level lies in the band, and its size is rough", "VASP supplied the band edges' small steps from the k-mesh to the true extrema, and the spin–orbit shift", "the two mixed elements' chemical potentials differ as the energies of formation of AlN and GaN do, or as nearly as the contact allows", "in choosing the cells, any more or less N than a stoichiometric face has was priced at whichever end of the semiconductor's range of chemical potentials favours it least", "AlGaN₂ is an ordered crystal, which stands for the alloy with equal parts", "the search could add or remove outer atoms, so the element that meets the contact needn't be the one that usually ends this face"], "caution": "Some of these results are doubtful; see the notes after them.", "electron_barrier_eV": 1.86, "hole_barrier_eV": 2.32, "hse06_band_gap_eV": 4.18, "interface_energy_J_per_m2": null, "interface_energy_with_no_reservoir_J_per_m2": null, "values_are": "means over the cells", "cells_without_a_result": 0, "barrier_standard_error_eV": 0.16, "barrier_standard_error_is": "from the 0.27 eV by which such a contact's cells usually scatter", "chemical_potentials_against_the_elements_eV": {"Al": -2.6, "Ga": -0.65, "N": -0.65, "Nb": -0.69, "C": -0.83}, "cells": [{"contact_face": "(001)", "contact_strains_percent": [-0.6, -0.8], "area_angstrom2": 25.7, "formula": "C15Al12Ga12N28Nb21", "electron_barrier_eV": 1.85, "hole_barrier_eV": 2.34, "interface_energy_J_per_m2": null, "rough_electron_barrier_at_the_opposite_face_eV": 2.19, "k_mesh": [6, 6, 1], "largest_force_eV_per_angstrom": 0.035, "relaxation_settled": true, "thickest_mixed_layer_angstrom": 1.3, "contact_atoms": 36, "contact_atoms_over_3.6_angstrom_from_the_semiconductors": 19, "structure_from_the_learned_potential": {"lattice_angstrom": [[4.718, 2.724, 0.0], [-4.718, 2.724, 0.0], [-1.586, -0.918, 39.12]], "species": ["Nb", "Nb", "Nb", "C", "C", "C", "Nb", "Nb", "Nb", "N", "N", "N", "Ga", "Ga", "Ga", "N", "N", "N", "Al", "Al", "Al", "N", "N", "N", "Ga", "Ga", "Ga", "N", "N", "N", "Al", "Al", "Al", "N", "N", "N", "Ga", "Ga", "Ga", "N", "N", "N", "Al", "Al", "Al", "N", "N", "N", "Ga", "Ga", "Ga", "N", "N", "N", "Al", "Al", "Al", "N", "N", "N", "Nb", "Nb", "Nb", "C", "C", "N", "Nb", "Nb", "Nb", "C", "C", "C", "Nb", "Nb", "Nb", "C", "C", "Nb", "Nb", "Nb", "C", "C", "C", "Nb", "Nb", "Nb", "C", "C"], "cartesian_positions_angstrom": [[3.063, 3.584, -13.546], [0.0, 3.724, -13.539], [-3.063, 3.586, -13.54], [1.579, 2.726, -12.297], [-1.579, 2.726, -12.295], [0.0, 5.439, -12.295], [0.0, 1.813, -11.038], [-3.144, 1.814, -10.968], [3.148, 1.814, -10.966], [0.0, 3.627, -9.873], [-1.568, 0.908, -9.873], [1.571, 0.908, -9.873], [1.571, 0.909, -7.925], [0.001, 3.628, -7.925], [-1.569, 0.909, -7.924], [0.001, -0.002, -7.281], [1.574, 2.724, -7.281], [-1.574, 2.724, -7.281], [-1.572, 2.724, -5.379], [0.001, -0.0, -5.379], [1.574, 2.724, -5.379], [-3.145, 3.631, -4.813], [-1.572, 0.907, -4.813], [-0.0, 3.631, -4.813], [-3.145, 3.632, -2.846], [-1.573, 0.908, -2.846], [0.0, 3.632, -2.846], [-1.573, 2.724, -2.178], [0.0, 0.0, -2.178], [1.573, 2.724, -2.178], [-1.573, 2.724, -0.286], [0.0, 0.0, -0.286], [1.573, 2.724, -0.286], [-3.145, 3.632, 0.286], [-1.573, 0.908, 0.286], [0.0, 3.632, 0.286], [-3.145, 3.632, 2.252], [-1.573, 0.908, 2.252], [0.0, 3.632, 2.252], [-1.573, 2.724, 2.919], [0.0, 0.0, 2.919], [1.573, 2.724, 2.919], [-1.572, 2.724, 4.805], [0.002, 0.0, 4.805], [1.574, 2.725, 4.804], [-3.144, 3.633, 5.393], [-1.573, 0.906, 5.393], [0.0, 3.631, 5.393], [0.002, 3.631, 7.342], [3.144, 3.631, 7.342], [1.573, 0.912, 7.342], [0.001, 0.0, 8.021], [-1.573, 2.724, 8.021], [1.572, 2.726, 8.037], [0.001, 0.001, 9.892], [-1.57, 2.724, 9.892], [1.575, 2.724, 9.917], [-1.56, 0.915, 10.486], [-3.144, 3.619, 10.486], [-0.008, 3.638, 10.487], [1.567, 0.957, 12.598], [0.046, 3.598, 12.599], [3.107, 3.609, 12.601], [-1.569, 2.716, 13.736], [-0.001, -0.001, 13.737], [1.572, 2.717, 13.843], [-3.153, 1.873, 15.132], [-1.523, 4.495, 15.131], [-0.063, 1.774, 15.199], [3.13, 3.617, 16.455], [-3.148, 3.63, 16.455], [0.003, 3.622, 16.456], [1.654, 2.768, 17.709], [-0.007, 5.336, 17.722], [-1.67, 2.769, 17.724], [1.571, 4.529, 19.045], [3.139, 1.813, 19.045], [-3.07, 3.575, 20.363], [-0.009, 3.718, 20.364], [3.056, 3.577, 20.414], [1.564, 2.714, 21.645], [-0.004, 5.43, 21.647], [-1.585, 2.723, 21.647], [0.072, 1.854, 22.872], [-1.583, 4.434, 22.927], [1.479, 4.579, 22.928], [-0.014, 3.615, 24.242], [1.555, 0.898, 24.242]]}, "structure_relaxed_in_r2scan": {"lattice_angstrom": [[4.718, 2.724, 0.0], [-4.718, 2.724, 0.0], [-1.584, -0.914, 39.048]], "species": ["Nb", "Nb", "Nb", "C", "C", "C", "Nb", "Nb", "Nb", "N", "N", "N", "Ga", "Ga", "Ga", "N", "N", "N", "Al", "Al", "Al", "N", "N", "N", "Ga", "Ga", "Ga", "N", "N", "N", "Al", "Al", "Al", "N", "N", "N", "Ga", "Ga", "Ga", "N", "N", "N", "Al", "Al", "Al", "N", "N", "N", "Ga", "Ga", "Ga", "N", "N", "N", "Al", "Al", "Al", "N", "N", "N", "Nb", "Nb", "Nb", "C", "C", "N", "Nb", "Nb", "Nb", "C", "C", "C", "Nb", "Nb", "Nb", "C", "C", "Nb", "Nb", "Nb", "C", "C", "C", "Nb", "Nb", "Nb", "C", "C"], "cartesian_positions_angstrom": [[3.056, 3.581, -13.516], [-0.003, 3.751, -13.509], [-3.05, 3.576, -13.51], [1.574, 2.725, -12.274], [-1.573, 2.727, -12.272], [0.002, 5.45, -12.271], [-0.002, 1.81, -11.054], [-3.146, 1.827, -10.963], [3.157, 1.817, -10.963], [0.0, 3.633, -9.865], [-1.572, 0.91, -9.866], [1.572, 0.91, -9.864], [1.57, 0.909, -7.93], [0.0, 3.629, -7.93], [-1.571, 0.909, -7.931], [-0.0, -0.001, -7.274], [1.574, 2.724, -7.273], [-1.574, 2.724, -7.274], [-1.573, 2.724, -5.381], [0.0, -0.0, -5.381], [1.572, 2.724, -5.381], [-3.145, 3.632, -4.806], [-1.573, 0.908, -4.805], [-0.0, 3.632, -4.805], [-3.145, 3.632, -2.846], [-1.573, 0.908, -2.846], [0.0, 3.632, -2.846], [-1.573, 2.724, -2.178], [0.0, 0.0, -2.178], [1.573, 2.724, -2.178], [-1.573, 2.724, -0.286], [0.0, 0.0, -0.286], [1.573, 2.724, -0.286], [-3.145, 3.632, 0.286], [-1.573, 0.908, 0.286], [0.0, 3.632, 0.286], [-3.145, 3.632, 2.252], [-1.573, 0.908, 2.252], [0.0, 3.632, 2.252], [-1.573, 2.724, 2.919], [0.0, 0.0, 2.919], [1.573, 2.724, 2.919], [-1.573, 2.722, 4.812], [0.001, -0.0, 4.812], [1.572, 2.724, 4.81], [-3.145, 3.633, 5.386], [-1.574, 0.906, 5.386], [-0.0, 3.631, 5.386], [0.002, 3.629, 7.347], [3.142, 3.628, 7.347], [1.572, 0.911, 7.347], [-0.0, -0.002, 8.004], [-1.573, 2.722, 8.003], [1.572, 2.723, 8.022], [-0.001, -0.002, 9.894], [-1.574, 2.722, 9.894], [1.573, 2.721, 9.927], [-1.561, 0.913, 10.464], [-3.146, 3.615, 10.463], [-0.013, 3.636, 10.464], [1.573, 0.956, 12.59], [0.046, 3.6, 12.585], [3.096, 3.594, 12.589], [-1.57, 2.717, 13.735], [-0.0, 0.002, 13.741], [1.569, 2.716, 13.854], [-3.15, 1.847, 15.058], [-1.544, 4.518, 15.062], [-0.036, 1.795, 15.113], [3.153, 3.633, 16.405], [-3.155, 3.631, 16.399], [-0.004, 3.619, 16.4], [1.67, 2.776, 17.663], [-0.002, 5.321, 17.686], [-1.68, 2.774, 17.68], [1.573, 4.53, 18.998], [3.142, 1.82, 18.998], [-3.067, 3.57, 20.306], [-0.016, 3.73, 20.304], [3.049, 3.576, 20.357], [1.57, 2.72, 21.59], [-0.008, 5.437, 21.586], [-1.585, 2.718, 21.589], [0.087, 1.866, 22.802], [-1.574, 4.421, 22.872], [1.47, 4.597, 22.869], [-0.01, 3.613, 24.174], [1.551, 0.907, 24.176]]}}, {"contact_face": "(001)", "contact_strains_percent": [-0.6, -0.8], "area_angstrom2": 25.7, "formula": "C15Al12Ga12N28Nb21", "electron_barrier_eV": 1.9, "hole_barrier_eV": 2.28, "interface_energy_J_per_m2": null, "rough_electron_barrier_at_the_opposite_face_eV": 2.15, "k_mesh": [6, 6, 1], "largest_force_eV_per_angstrom": 0.03, "relaxation_settled": true, "thickest_mixed_layer_angstrom": 1.2, "contact_atoms": 36, "contact_atoms_over_3.6_angstrom_from_the_semiconductors": 19, "structure_from_the_learned_potential": {"lattice_angstrom": [[4.718, 2.724, 0.0], [-4.718, 2.724, 0.0], [1.565, 0.895, 39.111]], "species": ["Nb", "Nb", "Nb", "C", "C", "C", "Nb", "Nb", "Nb", "N", "N", "N", "Ga", "Ga", "Ga", "N", "N", "N", "Al", "Al", "Al", "N", "N", "N", "Ga", "Ga", "Ga", "N", "N", "N", "Al", "Al", "Al", "N", "N", "N", "Ga", "Ga", "Ga", "N", "N", "N", "Al", "Al", "Al", "N", "N", "N", "Ga", "Ga", "Ga", "N", "N", "N", "Al", "Al", "Al", "N", "N", "N", "Nb", "Nb", "Nb", "C", "C", "N", "Nb", "Nb", "Nb", "C", "C", "C", "Nb", "Nb", "Nb", "C", "C", "Nb", "Nb", "Nb", "C", "C", "C", "Nb", "Nb", "Nb", "C", "C"], "cartesian_positions_angstrom": [[3.147, 3.537, -13.547], [1.495, 0.956, -13.543], [0.082, 3.679, -13.541], [3.147, 1.821, -12.297], [0.009, 1.81, -12.296], [1.568, 4.535, -12.296], [-1.568, 2.724, -11.035], [0.004, 0.001, -10.971], [1.577, 2.724, -10.97], [-0.001, 3.626, -9.874], [-3.139, 3.627, -9.873], [-1.57, 0.91, -9.873], [-0.001, 3.63, -7.926], [-3.143, 3.63, -7.925], [-1.572, 0.909, -7.925], [1.573, 2.724, -7.281], [0.0, 5.447, -7.281], [-1.573, 2.723, -7.278], [-1.572, 2.724, -5.377], [0.001, -0.0, -5.379], [1.574, 2.724, -5.379], [-3.146, 3.631, -4.814], [-1.572, 0.907, -4.814], [0.0, 3.631, -4.814], [-3.145, 3.632, -2.846], [-1.573, 0.908, -2.846], [0.0, 3.632, -2.846], [-1.573, 2.724, -2.178], [0.0, 0.0, -2.178], [1.573, 2.724, -2.178], [-1.573, 2.724, -0.286], [0.0, 0.0, -0.286], [1.573, 2.724, -0.286], [-3.145, 3.632, 0.286], [-1.573, 0.908, 0.286], [0.0, 3.632, 0.286], [-3.145, 3.632, 2.252], [-1.573, 0.908, 2.252], [0.0, 3.632, 2.252], [-1.573, 2.724, 2.919], [0.0, 0.0, 2.919], [1.573, 2.724, 2.919], [-1.57, 2.725, 4.805], [0.001, 0.001, 4.805], [1.574, 2.723, 4.805], [-3.145, 3.63, 5.393], [-1.573, 0.908, 5.393], [0.002, 3.632, 5.393], [3.146, 3.633, 7.342], [0.001, 3.634, 7.343], [-3.144, 3.632, 7.343], [-1.571, 2.724, 8.026], [1.572, 2.724, 8.026], [-0.0, 5.45, 8.028], [-1.57, 2.724, 9.902], [1.574, 2.725, 9.902], [0.002, 0.001, 9.904], [0.002, 3.636, 10.486], [-3.139, 3.631, 10.487], [3.144, 3.63, 10.487], [1.532, 0.925, 12.592], [-1.528, 0.926, 12.593], [0.001, 3.598, 12.596], [-3.15, 1.815, 13.728], [3.149, 1.816, 13.727], [-0.001, 1.816, 13.81], [-1.629, 2.748, 15.121], [1.63, 2.746, 15.121], [-0.001, 5.379, 15.189], [-0.0, 3.614, 16.44], [-3.15, 3.631, 16.441], [3.148, 3.631, 16.441], [-0.003, 1.911, 17.698], [1.661, 4.482, 17.709], [-1.665, 4.482, 17.711], [-1.572, 2.72, 19.033], [1.565, 2.72, 19.034], [3.059, 3.674, 20.351], [-3.068, 3.672, 20.352], [-0.005, 3.532, 20.402], [-0.004, 1.807, 21.634], [1.578, 4.53, 21.634], [-1.587, 4.531, 21.635], [-0.006, 0.085, 22.862], [1.651, 2.666, 22.914], [-1.662, 2.666, 22.915], [3.143, 3.615, 24.23], [-3.156, 3.615, 24.23]]}, "structure_relaxed_in_r2scan": {"lattice_angstrom": [[4.718, 2.724, 0.0], [-4.718, 2.724, 0.0], [1.571, 0.874, 39.043]], "species": ["Nb", "Nb", "Nb", "C", "C", "C", "Nb", "Nb", "Nb", "N", "N", "N", "Ga", "Ga", "Ga", "N", "N", "N", "Al", "Al", "Al", "N", "N", "N", "Ga", "Ga", "Ga", "N", "N", "N", "Al", "Al", "Al", "N", "N", "N", "Ga", "Ga", "Ga", "N", "N", "N", "Al", "Al", "Al", "N", "N", "N", "Ga", "Ga", "Ga", "N", "N", "N", "Al", "Al", "Al", "N", "N", "N", "Nb", "Nb", "Nb", "C", "C", "N", "Nb", "Nb", "Nb", "C", "C", "C", "Nb", "Nb", "Nb", "C", "C", "Nb", "Nb", "Nb", "C", "C", "C", "Nb", "Nb", "Nb", "C", "C"], "cartesian_positions_angstrom": [[3.146, 3.523, -13.517], [1.474, 0.969, -13.515], [0.099, 3.693, -13.515], [3.146, 1.819, -12.277], [0.004, 1.823, -12.275], [1.569, 4.547, -12.275], [-1.572, 2.738, -11.058], [0.004, 0.014, -10.967], [1.57, 2.739, -10.967], [-0.003, 3.633, -9.869], [-3.141, 3.633, -9.869], [-1.572, 0.91, -9.872], [-0.003, 3.63, -7.933], [-3.143, 3.63, -7.933], [-1.573, 0.909, -7.934], [1.573, 2.724, -7.275], [0.0, 5.448, -7.275], [-1.573, 2.722, -7.272], [-1.572, 2.724, -5.38], [-0.001, -0.0, -5.382], [1.573, 2.723, -5.382], [-3.146, 3.631, -4.806], [-1.573, 0.908, -4.806], [0.001, 3.632, -4.806], [-3.145, 3.632, -2.846], [-1.573, 0.908, -2.846], [0.0, 3.632, -2.846], [-1.573, 2.724, -2.178], [0.0, 0.0, -2.178], [1.573, 2.724, -2.178], [-1.573, 2.724, -0.286], [0.0, 0.0, -0.286], [1.573, 2.724, -0.286], [-3.145, 3.632, 0.286], [-1.573, 0.908, 0.286], [0.0, 3.632, 0.286], [-3.145, 3.632, 2.252], [-1.573, 0.908, 2.252], [0.0, 3.632, 2.252], [-1.573, 2.724, 2.919], [0.0, 0.0, 2.919], [1.573, 2.724, 2.919], [-1.573, 2.725, 4.812], [-0.0, 0.0, 4.812], [1.572, 2.725, 4.812], [-3.146, 3.633, 5.386], [-1.573, 0.909, 5.386], [-0.0, 3.632, 5.386], [3.144, 3.634, 7.347], [-0.0, 3.632, 7.348], [-3.145, 3.634, 7.347], [-1.573, 2.725, 8.01], [1.572, 2.725, 8.01], [-0.0, 5.45, 8.006], [-1.571, 2.723, 9.907], [1.57, 2.723, 9.907], [-0.001, 0.002, 9.899], [-0.001, 3.64, 10.46], [-3.143, 3.627, 10.46], [3.141, 3.627, 10.46], [1.546, 0.933, 12.577], [-1.547, 0.933, 12.577], [-0.001, 3.6, 12.576], [-3.151, 1.822, 13.731], [3.149, 1.822, 13.731], [-0.001, 1.809, 13.798], [-1.6, 2.736, 15.047], [1.598, 2.736, 15.047], [-0.001, 5.408, 15.108], [-0.001, 3.642, 16.393], [-3.154, 3.622, 16.387], [3.152, 3.622, 16.387], [-0.001, 1.93, 17.653], [1.679, 4.473, 17.664], [-1.682, 4.472, 17.664], [-1.564, 2.718, 18.984], [1.561, 2.718, 18.984], [3.052, 3.659, 20.293], [-3.055, 3.659, 20.293], [-0.002, 3.513, 20.337], [-0.002, 1.805, 21.576], [1.574, 4.523, 21.573], [-1.578, 4.523, 21.573], [-0.002, 0.098, 22.792], [1.673, 2.656, 22.854], [-1.676, 2.656, 22.854], [3.152, 3.606, 24.165], [-3.155, 3.606, 24.165]]}}, {"contact_face": "(13-1)", "contact_strains_percent": [-0.4, -0.8], "area_angstrom2": 51.4, "formula": "C25Al24Ga24N55Nb36", "electron_barrier_eV": 1.85, "hole_barrier_eV": 2.33, "interface_energy_J_per_m2": null, "rough_electron_barrier_at_the_opposite_face_eV": 1.71, "k_mesh": [4, 4, 1], "largest_force_eV_per_angstrom": 0.035, "relaxation_settled": true, "thickest_mixed_layer_angstrom": 1.3, "contact_atoms": 61, "contact_atoms_over_3.6_angstrom_from_the_semiconductors": 30, "structure_from_the_learned_potential": {"lattice_angstrom": [[-3.145, 5.448, 0.0], [-6.291, -5.448, 0.0], [-1.593, -4.539, 36.52]], "species": ["Nb", "Nb", "Nb", "Nb", "Nb", "Nb", "C", "C", "C", "C", "C", "Nb", "Nb", "Nb", "Nb", "Nb", "Nb", "N", "N", "N", "N", "N", "N", "Ga", "Ga", "Ga", "Ga", "Ga", "Ga", "N", "N", "N", "N", "N", "N", "Al", "Al", "Al", "Al", "Al", "Al", "N", "N", "N", "N", "N", "N", "Ga", "Ga", "Ga", "Ga", "Ga", "Ga", "N", "N", "N", "N", "N", "N", "Al", "Al", "Al", "Al", "Al", "Al", "N", "N", "N", "N", "N", "N", "Ga", "Ga", "Ga", "Ga", "Ga", "Ga", "N", "N", "N", "N", "N", "N", "Al", "Al", "Al", "Al", "Al", "Al", "N", "N", "N", "N", "N", "N", "Ga", "Ga", "Ga", "Ga", "Ga", "Ga", "N", "N", "N", "N", "N", "N", "Al", "Al", "Al", "Al", "Al", "Al", "N", "N", "N", "N", "N", "N", "Nb", "Nb", "Nb", "Nb", "Nb", "Nb", "C", "C", "C", "C", "C", "N", "Nb", "Nb", "Nb", "Nb", "Nb", "Nb", "C", "C", "C", "C", "C", "Nb", "Nb", "Nb", "Nb", "Nb", "Nb", "C", "C", "C", "C", "C", "Nb", "Nb", "Nb", "Nb", "Nb", "Nb", "C", "C", "C", "C", "C"], "cartesian_positions_angstrom": [[-6.214, -1.77, -13.642], [-1.558, 0.858, -13.649], [-3.213, 3.639, -13.616], [-4.656, 0.897, -13.503], [-7.92, 0.867, -13.503], [-3.144, -1.772, -13.497], [-3.146, 0.011, -12.281], [-4.739, -2.734, -12.281], [-9.42, 0.003, -12.27], [-6.298, -0.013, -12.268], [-4.692, 2.722, -12.266], [-6.28, 1.843, -11.042], [-4.736, -0.947, -11.008], [-1.566, -0.908, -11.004], [-6.214, -3.67, -10.921], [-7.853, -0.826, -10.917], [-3.238, 1.76, -10.883], [-1.572, 0.949, -9.891], [-3.107, 3.606, -9.891], [-6.333, -1.844, -9.883], [-3.138, -1.813, -9.87], [-4.715, 0.906, -9.854], [-7.867, 0.907, -9.853], [-1.573, 0.911, -7.939], [-3.142, 3.628, -7.936], [-3.142, -1.815, -7.935], [-6.294, -1.822, -7.933], [-4.719, 0.906, -7.899], [-7.86, 0.911, -7.882], [-0.005, -0.004, -7.288], [-4.716, 2.727, -7.282], [-3.14, -0.0, -7.282], [-6.29, -0.009, -7.277], [-7.864, -2.726, -7.28], [-4.718, -2.717, -7.28], [-6.289, -0.004, -5.372], [-4.716, 2.726, -5.379], [-4.717, -2.72, -5.375], [-3.141, -0.0, -5.379], [-7.864, -2.725, -5.378], [-0.003, -0.003, -5.38], [-7.865, 0.907, -4.819], [-3.144, -1.816, -4.814], [-6.291, -1.818, -4.812], [-4.717, 0.907, -4.817], [-3.145, 3.631, -4.814], [-1.572, 0.907, -4.813], [-7.864, 0.908, -2.846], [-3.145, -1.816, -2.846], [-6.291, -1.816, -2.846], [-4.718, 0.908, -2.846], [-3.145, 3.632, -2.846], [-1.573, 0.908, -2.846], [-6.291, -0.0, -2.178], [-4.718, 2.724, -2.178], [-4.718, -2.724, -2.178], [-3.145, -0.0, -2.178], [-7.864, -2.724, -2.178], [0.0, 0.0, -2.178], [-6.291, -0.0, -0.286], [-4.718, 2.724, -0.286], [-4.718, -2.724, -0.286], [-3.145, -0.0, -0.286], [-7.864, -2.724, -0.286], [0.0, 0.0, -0.286], [-7.864, 0.908, 0.286], [-3.145, -1.816, 0.286], [-6.291, -1.816, 0.286], [-4.718, 0.908, 0.286], [-3.145, 3.632, 0.286], [-1.573, 0.908, 0.286], [-7.864, 0.908, 2.252], [-3.145, -1.816, 2.252], [-6.291, -1.816, 2.252], [-4.718, 0.908, 2.252], [-3.145, 3.632, 2.252], [-1.573, 0.908, 2.252], [-6.291, -0.0, 2.919], [-4.718, 2.724, 2.919], [-4.718, -2.724, 2.919], [-3.145, -0.0, 2.919], [-7.864, -2.724, 2.919], [0.0, 0.0, 2.919], [-6.29, 0.001, 4.804], [-4.717, 2.724, 4.805], [-4.717, -2.724, 4.806], [-3.144, 0.0, 4.805], [-7.862, -2.723, 4.805], [0.002, -0.0, 4.805], [-7.862, 0.907, 5.395], [-3.145, -1.816, 5.392], [-6.29, -1.815, 5.395], [-4.718, 0.907, 5.396], [-3.145, 3.631, 5.393], [-1.572, 0.908, 5.391], [-1.572, 0.909, 7.338], [-3.144, -1.815, 7.341], [-3.145, 3.633, 7.342], [-7.861, 0.908, 7.345], [-6.291, -1.813, 7.345], [-4.72, 0.908, 7.346], [-3.145, 0.001, 8.023], [-4.718, -2.723, 8.023], [-6.291, -5.446, 8.023], [-7.864, -2.724, 8.023], [-4.719, 2.725, 8.024], [-6.291, 0.0, 8.04], [-3.136, 0.0, 9.896], [-4.714, -2.722, 9.895], [-1.574, 2.717, 9.896], [-0.005, 0.003, 9.896], [-4.714, 2.73, 9.898], [-6.289, -0.0, 9.923], [-3.141, 3.635, 10.478], [-3.145, -1.815, 10.483], [-4.701, 0.915, 10.488], [-7.874, 0.915, 10.488], [-6.291, -1.831, 10.489], [-1.573, 0.906, 10.49], [-4.781, 0.887, 12.592], [-6.29, -1.742, 12.596], [-7.795, 0.87, 12.595], [-3.128, 3.643, 12.601], [-3.162, -1.85, 12.61], [-1.573, 0.903, 12.63], [-3.148, -0.002, 13.749], [-7.854, -2.728, 13.757], [-9.431, 0.007, 13.766], [-4.746, -2.741, 13.776], [-4.701, 2.723, 13.793], [-6.29, -0.006, 13.867], [-6.244, -3.607, 15.081], [-3.194, 1.825, 15.092], [-1.58, -0.96, 15.096], [-4.638, -0.912, 15.166], [-6.3, 1.858, 15.206], [-7.95, -0.959, 15.189], [-3.136, -1.811, 16.462], [-7.877, 0.901, 16.431], [-3.166, 3.617, 16.452], [-4.712, 0.906, 16.442], [-6.288, -1.817, 16.448], [-6.297, -0.056, 17.675], [-4.648, 2.767, 17.68], [-4.799, -2.721, 17.687], [-9.366, -0.005, 17.798], [-3.228, -0.053, 17.816], [-7.878, -2.686, 17.832], [-7.874, -0.911, 19.037], [-3.162, 1.81, 19.044], [-4.726, -0.912, 19.045], [-6.286, -3.63, 19.053], [-1.577, -0.913, 19.059], [-1.581, 0.856, 20.262], [-6.217, -1.77, 20.275], [-3.236, 3.631, 20.294], [-4.647, 0.907, 20.403], [-7.958, 0.86, 20.423], [-3.161, -1.77, 20.432], [-3.159, 0.0, 21.64], [-4.742, -2.73, 21.649], [-0.016, -0.002, 21.651], [-4.724, 2.726, 21.657], [-6.297, -0.001, 21.662]]}, "structure_relaxed_in_r2scan": {"lattice_angstrom": [[-3.145, 5.448, 0.0], [-6.291, -5.448, 0.0], [-1.585, -4.536, 36.439]], "species": ["Nb", "Nb", "Nb", "Nb", "Nb", "Nb", "C", "C", "C", "C", "C", "Nb", "Nb", "Nb", "Nb", "Nb", "Nb", "N", "N", "N", "N", "N", "N", "Ga", "Ga", "Ga", "Ga", "Ga", "Ga", "N", "N", "N", "N", "N", "N", "Al", "Al", "Al", "Al", "Al", "Al", "N", "N", "N", "N", "N", "N", "Ga", "Ga", "Ga", "Ga", "Ga", "Ga", "N", "N", "N", "N", "N", "N", "Al", "Al", "Al", "Al", "Al", "Al", "N", "N", "N", "N", "N", "N", "Ga", "Ga", "Ga", "Ga", "Ga", "Ga", "N", "N", "N", "N", "N", "N", "Al", "Al", "Al", "Al", "Al", "Al", "N", "N", "N", "N", "N", "N", "Ga", "Ga", "Ga", "Ga", "Ga", "Ga", "N", "N", "N", "N", "N", "N", "Al", "Al", "Al", "Al", "Al", "Al", "N", "N", "N", "N", "N", "N", "Nb", "Nb", "Nb", "Nb", "Nb", "Nb", "C", "C", "C", "C", "C", "N", "Nb", "Nb", "Nb", "Nb", "Nb", "Nb", "C", "C", "C", "C", "C", "Nb", "Nb", "Nb", "Nb", "Nb", "Nb", "C", "C", "C", "C", "C", "Nb", "Nb", "Nb", "Nb", "Nb", "Nb", "C", "C", "C", "C", "C"], "cartesian_positions_angstrom": [[-6.195, -1.766, -13.631], [-1.553, 0.864, -13.61], [-3.216, 3.642, -13.573], [-4.641, 0.903, -13.455], [-7.935, 0.854, -13.456], [-3.129, -1.743, -13.459], [-3.135, 0.025, -12.249], [-4.745, -2.732, -12.282], [-9.442, 0.003, -12.255], [-6.295, -0.006, -12.274], [-4.692, 2.728, -12.256], [-6.274, 1.867, -11.06], [-4.753, -0.943, -11.03], [-1.555, -0.897, -11.023], [-6.219, -3.663, -10.902], [-7.858, -0.816, -10.918], [-3.247, 1.752, -10.889], [-1.558, 0.962, -9.873], [-3.092, 3.602, -9.88], [-6.356, -1.856, -9.874], [-3.147, -1.81, -9.881], [-4.741, 0.904, -9.861], [-7.862, 0.906, -9.865], [-1.572, 0.916, -7.936], [-3.136, 3.625, -7.942], [-3.142, -1.811, -7.96], [-6.304, -1.826, -7.936], [-4.716, 0.911, -7.92], [-7.864, 0.909, -7.896], [-0.002, -0.004, -7.278], [-4.718, 2.729, -7.28], [-3.143, 0.0, -7.278], [-6.29, -0.006, -7.28], [-7.864, -2.726, -7.257], [-4.719, -2.719, -7.282], [-6.29, -0.002, -5.379], [-4.719, 2.726, -5.386], [-4.718, -2.721, -5.384], [-3.144, -0.001, -5.385], [-7.865, -2.726, -5.374], [-0.003, -0.003, -5.382], [-7.864, 0.908, -4.812], [-3.147, -1.816, -4.808], [-6.291, -1.816, -4.805], [-4.719, 0.908, -4.81], [-3.148, 3.631, -4.804], [-1.574, 0.905, -4.805], [-7.864, 0.908, -2.846], [-3.145, -1.816, -2.846], [-6.291, -1.816, -2.846], [-4.718, 0.908, -2.846], [-3.145, 3.632, -2.846], [-1.573, 0.908, -2.846], [-6.291, 0.0, -2.178], [-4.718, 2.724, -2.178], [-4.718, -2.724, -2.178], [-3.145, 0.0, -2.178], [-7.864, -2.724, -2.178], [0.0, 0.0, -2.178], [-6.291, 0.0, -0.286], [-4.718, 2.724, -0.286], [-4.718, -2.724, -0.286], [-3.145, 0.0, -0.286], [-7.864, -2.724, -0.286], [0.0, 0.0, -0.286], [-7.864, 0.908, 0.286], [-3.145, -1.816, 0.286], [-6.291, -1.816, 0.286], [-4.718, 0.908, 0.286], [-3.145, 3.632, 0.286], [-1.573, 0.908, 0.286], [-7.864, 0.908, 2.252], [-3.145, -1.816, 2.252], [-6.291, -1.816, 2.252], [-4.718, 0.908, 2.252], [-3.145, 3.632, 2.252], [-1.573, 0.908, 2.252], [-6.291, 0.0, 2.919], [-4.718, 2.724, 2.919], [-4.718, -2.724, 2.919], [-3.145, 0.0, 2.919], [-7.864, -2.724, 2.919], [0.0, 0.0, 2.919], [-6.292, -0.001, 4.813], [-4.72, 2.722, 4.813], [-4.72, -2.726, 4.814], [-3.148, -0.002, 4.813], [-7.864, -2.725, 4.812], [-0.0, -0.001, 4.812], [-7.864, 0.906, 5.388], [-3.147, -1.818, 5.385], [-6.293, -1.817, 5.388], [-4.721, 0.905, 5.389], [-3.147, 3.63, 5.384], [-1.574, 0.906, 5.382], [-1.574, 0.905, 7.34], [-3.147, -1.819, 7.347], [-3.148, 3.629, 7.344], [-7.861, 0.904, 7.353], [-6.292, -1.813, 7.353], [-4.724, 0.903, 7.354], [-3.145, -0.002, 8.005], [-4.72, -2.726, 8.006], [-6.294, -5.451, 8.004], [-7.866, -2.729, 8.003], [-4.719, 2.722, 8.006], [-6.294, -0.002, 8.029], [-3.14, 0.001, 9.899], [-4.727, -2.722, 9.901], [-1.576, 2.71, 9.894], [-0.013, 0.006, 9.896], [-4.72, 2.726, 9.9], [-6.298, -0.004, 9.944], [-3.144, 3.632, 10.461], [-3.15, -1.817, 10.458], [-4.706, 0.913, 10.463], [-7.887, 0.915, 10.466], [-6.304, -1.836, 10.461], [-1.578, 0.904, 10.48], [-4.815, 0.863, 12.571], [-6.254, -1.717, 12.578], [-7.774, 0.886, 12.577], [-3.165, 3.633, 12.569], [-3.171, -1.842, 12.586], [-1.574, 0.904, 12.648], [-3.148, 0.01, 13.723], [-7.862, -2.699, 13.736], [-9.423, 0.021, 13.753], [-4.729, -2.728, 13.791], [-4.702, 2.741, 13.774], [-6.302, 0.001, 13.899], [-6.241, -3.584, 15.042], [-3.182, 1.845, 15.042], [-1.579, -0.954, 15.062], [-4.658, -0.883, 15.107], [-6.289, 1.842, 15.132], [-7.912, -0.919, 15.088], [-3.14, -1.805, 16.412], [-7.869, 0.913, 16.38], [-3.148, 3.632, 16.4], [-4.704, 0.92, 16.403], [-6.284, -1.803, 16.392], [-6.296, -0.043, 17.62], [-4.639, 2.785, 17.615], [-4.785, -2.71, 17.638], [-9.36, 0.01, 17.738], [-3.231, -0.049, 17.764], [-7.865, -2.672, 17.78], [-7.868, -0.89, 18.982], [-3.157, 1.825, 18.973], [-4.711, -0.908, 18.985], [-6.274, -3.61, 19.006], [-1.578, -0.912, 18.982], [-1.585, 0.859, 20.178], [-6.199, -1.746, 20.205], [-3.242, 3.637, 20.21], [-4.619, 0.927, 20.363], [-7.975, 0.866, 20.367], [-3.142, -1.745, 20.405], [-3.144, 0.017, 21.58], [-4.741, -2.72, 21.566], [-0.015, 0.012, 21.573], [-4.712, 2.738, 21.58], [-6.292, 0.006, 21.6]]}}], "notes_on_the_results": {"why_null": "Values of interface_energy_J_per_m2 and interface_energy_with_no_reservoir_J_per_m2 that aren't known to be sound are left out.", "notes": ["in cells 1, 2 and 3 the two interfaces together hold much more N than the semiconductor's formula gives, as the search could add and remove atoms; a real contact with less N to draw on could have another barrier", "the barrier is that of the arrangements found, and another search could give a different one", "the search could add or remove atoms at the chemical potentials given, as if from a reservoir"]}, "run_times": ["structure search with the learned potential PET-MAD, 4 runs (88 to 164 atoms): 413 to 1,046 s each on 16 vCPUs (AMD EPYC).", "r²SCAN relaxation of a contact's cell in our DFT code, 3 runs (88 to 164 atoms): 151 to 214 s each on 16 vCPUs (AMD EPYC, Intel Xeon).", "r²SCAN single point of a contact's cell in our DFT code, 3 runs (88 to 164 atoms): 57 to 132 s each on 16 vCPUs (AMD EPYC, Intel Xeon).", "r²SCAN single point of the bulk semiconductor in our DFT code (4 atoms): 4 s on 16 vCPUs (AMD EPYC).", "r²SCAN single points of the bulk references in our DFT code, 4 runs (1 to 11 atoms): 5 to 32 s each on 8 vCPUs (AMD EPYC, Intel Xeon).", "r²SCAN single points of the bulk references in our DFT code, 3 runs (1 to 4 atoms): 4 to 7 s each on 16 vCPUs (AMD EPYC)."]}